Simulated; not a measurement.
{"formula": "V4AuC2S", "space_group": "P-6m2", "property": "electric field gradients and quadrupole couplings", "method": {"name": "r²SCAN", "program": "dft", "known_error": "These runs use's own PAW data, which differ from the ground state's."}, "notes": ["The gradients are for atoms at rest. Vzz is the tensor's principal value of largest size. A coupling is the size of eQVzz/h, for the isotope's tabulated quadrupole moment Q (Stone, IAEA, INDC(NDS)-0833, 2021). A site's number counts its element's sites in the structure's order.", "Spin–orbit coupling is left out, which can move the gradients at and beside Au. In our tests it moved some heavy elements' by next to nothing, and Bi's in Bi₂Se₃ by over half."], "caution": "Some of these results are doubtful; see the notes after them.", "structure": {"cell": {"a": 3.043, "c": 11.78}, "sites": [["V", "2g", 0, 0, 0.3611], ["V", "2h", "1/3", "2/3", 0.1862], ["Au", "1a", 0, 0, 0], ["C", "2i", "2/3", "1/3", 0.2678], ["S", "1d", "1/3", "2/3", 0.5]], "relaxed_in": "r²SCAN", "starting_structure": "a calculated one from the Open Quantum Materials Database"}, "values": {"sites": {"V1": {"Vzz_1e21_V_per_m2": 0.96, "asymmetry": 0.0, "isotope": "51V", "quadrupole_coupling_size_MHz": 1.21, "highest_NQR_line_MHz": 0.26}, "V2": {"Vzz_1e21_V_per_m2": 2.0, "asymmetry": 0.0, "isotope": "51V", "quadrupole_coupling_size_MHz": 2.51, "highest_NQR_line_MHz": 0.538}, "Au": {"Vzz_1e21_V_per_m2": -18.6, "asymmetry": 0.0, "Vzz_axis": "along c", "isotope": "197Au", "quadrupole_coupling_size_MHz": 246, "highest_NQR_line_MHz": 123}, "C": {"Vzz_1e21_V_per_m2": 0.31, "asymmetry": 0.0}, "S": {"Vzz_1e21_V_per_m2": 2.4, "asymmetry": 0.0, "isotope": "33S", "quadrupole_coupling_size_MHz": 4.03, "highest_NQR_line_MHz": 2.01}}}, "ground_state": {"method": "r²SCAN", "program": "dft", "energy_above_hull_meV_per_atom": 87, "magnetic_order": "none"}, "notes_on_the_results": {"notes": ["By Löwdin's projections in the DFT code, Au's d orbitals hold 9.62 electrons, and dxy + dx²−y² − (dxz + dyz)/2 − dz² is +0.07, with z along the axis of Vzz. These counts move charge from anions to cations, so they compare only between sites with like neighbours, and to about 0.03 electron. A positive imbalance makes Vzz more positive, but uneven p orbitals, which aren't counted, often outweigh it.", "The gradient at Au is less sure than the known error says. Those of linear gold(I) were 11 to 38% too small, and those of square-planar gold(III) up to 1.9 mm/s off, most of all where the measured one is near zero.", "At V1, V2, C and S, a coarser mesh of k-points may change the gradient by up to a quarter, or by 0.04 × 10²¹ V/m² where it is small."]}, "run_times": {"this_property": ["r²SCAN single point with electric field gradients (8 atoms, 5,103 k-points): 70 s on 4 vCPUs (Intel Xeon).", "r²SCAN single point with electric field gradients on a coarser k-mesh as a check (8 atoms, 2,646 k-points): 43 s on 4 vCPUs (Intel Xeon).", "r²SCAN single point (8 atoms, 1,280 k-points): 27 s on 4 vCPUs (Intel Xeon).", "Together these used 9.3 vCPU-minutes."]}}